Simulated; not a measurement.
{"series": "AlN with n Mg on cation sites and n Si on cation sites, in a cell of 48 formula units, as a film at -1% strain", "what_changes": "the number n", "about": "These values are gathered from the members' own records, and the series may have further members that aren't given here. A pair of members is compared in the methods that have both. The methods disagree on it if two put it in opposite orders, each by more than any stated margin, and it's otherwise too close to tell if one is within that margin. Signs are counted likewise. A percentage is null where the mean size is within the margin. Agreement between methods doesn't show that they're right.", "quantities": [{"quantity": "the wurtzite phase's gap, in eV", "methods_and_checks": ["DFT, from structures that the learned potential PET-MAD proposed. Each semilocal functional has its own relaxations, and any other method is a single point on those of r²SCAN+rVV10. A film is a bulk cell, strained from its own composition's stress-free wurtzite phase. The gap counts a defect's level. The nearest checks against measurements follow. The HSE06 gap, against AlScN, AlBN, AlYN and ZnMgO films: 12% off on 13 values (mark 10%); the changes are 39% off; 7 of 8 go the right way. This missed our marks."], "members": [{"member": "n = 0 (Al48N48)", "r²SCAN+rVV10": 5.11, "r²SCAN": 5.12, "PBEsol": 4.32, "LDA": 4.63, "HSE06": 5.85, "G₀W₀@r²SCAN": 6.65}, {"member": "n = 4 (Al40Mg4Si4N48)", "r²SCAN+rVV10": 4.32, "r²SCAN": 4.33, "PBEsol": 3.6, "LDA": 3.85, "HSE06": 5.11}, {"member": "n = 8 (Al32Mg8Si8N48)", "r²SCAN+rVV10": 3.56, "r²SCAN": 3.56, "PBEsol": 2.88, "LDA": 3.12, "HSE06": 4.37}], "agreement": {"margin": 0.03, "all methods": {"on_each_member's_sign": {"agree": 3, "disagree": 0}, "on_each_pair's_order": {"agree": 3, "disagree": 0}}, "r²SCAN against r²SCAN+rVV10": {"on_each_member's_sign": {"agree": 3, "disagree": 0}, "on_each_pair's_order": {"agree": 3, "disagree": 0}, "mean_difference": 0.00667, "mean_absolute_difference_as_percent_of_the_mean_size": 0.2, "mean_absolute_difference_in_changes_between_members_as_percent_of_their_mean_size": 0.6}, "PBEsol against r²SCAN+rVV10": {"on_each_member's_sign": {"agree": 3, "disagree": 0}, "on_each_pair's_order": {"agree": 3, "disagree": 0}, "mean_difference": -0.73, "mean_absolute_difference_as_percent_of_the_mean_size": 16.9, "mean_absolute_difference_in_changes_between_members_as_percent_of_their_mean_size": 7.1}, "LDA against r²SCAN+rVV10": {"on_each_member's_sign": {"agree": 3, "disagree": 0}, "on_each_pair's_order": {"agree": 3, "disagree": 0}, "mean_difference": -0.463, "mean_absolute_difference_as_percent_of_the_mean_size": 10.7, "mean_absolute_difference_in_changes_between_members_as_percent_of_their_mean_size": 2.6}, "HSE06 against r²SCAN+rVV10": {"on_each_member's_sign": {"agree": 3, "disagree": 0}, "on_each_pair's_order": {"agree": 3, "disagree": 0}, "mean_difference": 0.78, "mean_absolute_difference_as_percent_of_the_mean_size": 18.0, "mean_absolute_difference_in_changes_between_members_as_percent_of_their_mean_size": 4.5}}}, {"quantity": "the barrier to uniform reversal by the layered hexagonal structure, in meV per formula unit", "methods_and_checks": ["DFT, from structures that the learned potential PET-MAD proposed. Each semilocal functional has its own relaxations, and any other method is a single point on those of r²SCAN+rVV10. A film is a bulk cell, strained from its own composition's stress-free wurtzite phase. A barrier is its top over the starting state, so it leaves out the larger climb from any lower structure on the way. Barriers have no measured values. The nearest checks against measurements follow, for r²SCAN+rVV10. The steepest slope of a uniform reversal's energy against its polarisation, in stress-free cells, against alloy films' coercive fields: 4.0 times as large on 9 values (mark 50%). This missed our marks. In clamped AlScN it's 6 times. Films switch by nuclei and moving walls. That slope's relative changes, against those of coercive fields: the changes are 39% off; 12 of 14 go the right way. This met our marks."], "members": [{"member": "n = 0 (Al48N48)", "r²SCAN+rVV10": 519.0, "r²SCAN": 522.8, "PBEsol": 478.8, "LDA": 490.9, "HSE06": 514.1, "RPA@r²SCAN": 517.4}, {"member": "n = 4 (Al40Mg4Si4N48)", "r²SCAN+rVV10": 498.9, "r²SCAN": 503.0, "PBEsol": 459.3, "LDA": 468.1, "HSE06": 495.2}, {"member": "n = 8 (Al32Mg8Si8N48)", "r²SCAN+rVV10": 504.7, "r²SCAN": 507.4, "PBEsol": 466.6, "LDA": 475.9, "HSE06": 502.9}], "agreement": {"margin": 2.0, "all methods": {"on_each_member's_sign": {"agree": 3, "disagree": 0}, "on_each_pair's_order": {"agree": 3, "disagree": 0}}, "r²SCAN against r²SCAN+rVV10": {"on_each_member's_sign": {"agree": 3, "disagree": 0}, "on_each_pair's_order": {"agree": 3, "disagree": 0}, "mean_difference": 3.53, "mean_absolute_difference_as_percent_of_the_mean_size": 0.7, "mean_absolute_difference_in_changes_between_members_as_percent_of_their_mean_size": 7.0}, "PBEsol against r²SCAN+rVV10": {"on_each_member's_sign": {"agree": 3, "disagree": 0}, "on_each_pair's_order": {"agree": 3, "disagree": 0}, "mean_difference": -39.3, "mean_absolute_difference_as_percent_of_the_mean_size": 7.7, "mean_absolute_difference_in_changes_between_members_as_percent_of_their_mean_size": 10.4}, "LDA against r²SCAN+rVV10": {"on_each_member's_sign": {"agree": 3, "disagree": 0}, "on_each_pair's_order": {"agree": 3, "disagree": 0}, "mean_difference": -29.2, "mean_absolute_difference_as_percent_of_the_mean_size": 5.8, "mean_absolute_difference_in_changes_between_members_as_percent_of_their_mean_size": 13.4}, "HSE06 against r²SCAN+rVV10": {"on_each_member's_sign": {"agree": 3, "disagree": 0}, "on_each_pair's_order": {"agree": 3, "disagree": 0}, "mean_difference": -3.47, "mean_absolute_difference_as_percent_of_the_mean_size": 0.7, "mean_absolute_difference_in_changes_between_members_as_percent_of_their_mean_size": 15.4}}}, {"quantity": "the barrier on the lowest free path found, in meV per formula unit", "methods_and_checks": ["DFT, from structures that the learned potential PET-MAD proposed. Each semilocal functional has its own relaxations, and any other method is a single point on those of r²SCAN+rVV10. A film is a bulk cell, strained from its own composition's stress-free wurtzite phase. A barrier is its top over the starting state, so it leaves out the larger climb from any lower structure on the way. On a free path the rows of atoms needn't reverse in step, so its barrier depends on the cell's size. The main method is r²SCAN+rVV10. The other methods have only the saddle that is highest in the main one. Barriers have no measured values. The nearest checks against measurements follow, for r²SCAN+rVV10. The steepest slope of a uniform reversal's energy against its polarisation, in stress-free cells, against alloy films' coercive fields: 4.0 times as large on 9 values (mark 50%). This missed our marks. In clamped AlScN it's 6 times. Films switch by nuclei and moving walls. That slope's relative changes, against those of coercive fields: the changes are 39% off; 12 of 14 go the right way. This met our marks."], "members": [{"member": "n = 0 (Al48N48)", "r²SCAN+rVV10": 101.4, "r²SCAN": 97.4, "PBEsol": 99.2, "LDA": 103.2, "HSE06": 98.3}, {"member": "n = 4 (Al40Mg4Si4N48)", "r²SCAN+rVV10": 86.7, "r²SCAN": 82.9, "PBEsol": 84.9, "LDA": 88.4, "HSE06": 83.5}, {"member": "n = 8 (Al32Mg8Si8N48)", "r²SCAN+rVV10": 88.7, "r²SCAN": 85.1, "PBEsol": 86.7, "LDA": 89.8, "HSE06": 86.1}], "agreement": {"margin": 2.0, "all methods": {"on_each_member's_sign": {"agree": 3, "disagree": 0}, "on_each_pair's_order": {"agree": 2, "disagree": 0, "too_close_to_tell": 1}}, "r²SCAN against r²SCAN+rVV10": {"on_each_member's_sign": {"agree": 3, "disagree": 0}, "on_each_pair's_order": {"agree": 2, "disagree": 0, "too_close_to_tell": 1}, "mean_difference": -3.8, "mean_absolute_difference_as_percent_of_the_mean_size": 4.1, "mean_absolute_difference_in_changes_between_members_as_percent_of_their_mean_size": 2.7}, "PBEsol against r²SCAN+rVV10": {"on_each_member's_sign": {"agree": 3, "disagree": 0}, "on_each_pair's_order": {"agree": 2, "disagree": 0, "too_close_to_tell": 1}, "mean_difference": -2.0, "mean_absolute_difference_as_percent_of_the_mean_size": 2.2, "mean_absolute_difference_in_changes_between_members_as_percent_of_their_mean_size": 2.7}, "LDA against r²SCAN+rVV10": {"on_each_member's_sign": {"agree": 3, "disagree": 0}, "on_each_pair's_order": {"agree": 2, "disagree": 0, "too_close_to_tell": 1}, "mean_difference": 1.53, "mean_absolute_difference_as_percent_of_the_mean_size": 1.7, "mean_absolute_difference_in_changes_between_members_as_percent_of_their_mean_size": 4.8}, "HSE06 against r²SCAN+rVV10": {"on_each_member's_sign": {"agree": 3, "disagree": 0}, "on_each_pair's_order": {"agree": 2, "disagree": 0, "too_close_to_tell": 1}, "mean_difference": -2.97, "mean_absolute_difference_as_percent_of_the_mean_size": 3.2, "mean_absolute_difference_in_changes_between_members_as_percent_of_their_mean_size": 4.1}}}, {"quantity": "the polarisation that reverses by the layered hexagonal structure, in μC/cm²", "methods_and_checks": ["DFT, from structures that the learned potential PET-MAD proposed. Each semilocal functional has its own relaxations, and any other method is a single point on those of r²SCAN+rVV10. A film is a bulk cell, strained from its own composition's stress-free wurtzite phase. The nearest checks against measurements follow, for r²SCAN+rVV10. The polarisation, against the remanent one of AlScN, AlBN, AlYN, AlGdN, GaScN and ZnMgO films: 7% off on 15 values (mark 10%); the changes are 37% off; 6 of 6 go the right way. This met our marks."], "members": [{"member": "n = 0 (Al48N48)", "r²SCAN+rVV10": 139.8, "r²SCAN": 139.5, "PBEsol": 138.8, "LDA": 141.1}, {"member": "n = 4 (Al40Mg4Si4N48)", "r²SCAN+rVV10": 140.0, "r²SCAN": 139.7, "PBEsol": 139.0, "LDA": 141.3}, {"member": "n = 8 (Al32Mg8Si8N48)", "r²SCAN+rVV10": 139.2, "r²SCAN": 138.9, "PBEsol": 138.3, "LDA": 140.6}], "agreement": {"margin": 0.3, "all methods": {"on_each_member's_sign": {"agree": 3, "disagree": 0}, "on_each_pair's_order": {"agree": 2, "disagree": 0, "too_close_to_tell": 1}}, "r²SCAN against r²SCAN+rVV10": {"on_each_member's_sign": {"agree": 3, "disagree": 0}, "on_each_pair's_order": {"agree": 2, "disagree": 0, "too_close_to_tell": 1}, "mean_difference": -0.3, "mean_absolute_difference_as_percent_of_the_mean_size": 0.2, "mean_absolute_difference_in_changes_between_members_as_percent_of_their_mean_size": 0.0}, "PBEsol against r²SCAN+rVV10": {"on_each_member's_sign": {"agree": 3, "disagree": 0}, "on_each_pair's_order": {"agree": 2, "disagree": 0, "too_close_to_tell": 1}, "mean_difference": -0.967, "mean_absolute_difference_as_percent_of_the_mean_size": 0.7, "mean_absolute_difference_in_changes_between_members_as_percent_of_their_mean_size": 12.5}, "LDA against r²SCAN+rVV10": {"on_each_member's_sign": {"agree": 3, "disagree": 0}, "on_each_pair's_order": {"agree": 2, "disagree": 0, "too_close_to_tell": 1}, "mean_difference": 1.33, "mean_absolute_difference_as_percent_of_the_mean_size": 1.0, "mean_absolute_difference_in_changes_between_members_as_percent_of_their_mean_size": 12.5}}}]}